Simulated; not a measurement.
{"formula": "RbMg(CO3)F", "space_group": "P-62m", "property": "surface energy and band edges", "of": {"face": "(1 0 -1 0)", "termination": "O, with Rb at 0.77 Å beneath it as cut"}, "method": {"name": "r²SCAN on a slab, with HSE06 for the band edges that are marked so", "program": "dft", "known_error": "In our tests on ten faces, ionisation energies were on average 0.4 eV off in HSE06 and 0.8 in r²SCAN, and up to 1.1 and 1.7 too low (MgO), and seven faces' affinities 0.3 and 0.4 eV off on average, and up to 0.9 and 1.2; the surface energy is untested."}, "notes": ["The band edges are the crystal's own, and leave out the face's states in the gap.", "The cut breaks 22.6 Rb–O (3.10 to 3.16 Å), 5.6 Mg–O (2.00 Å) and 5.6 Rb–F (3.05 Å) bonds per nm², for the two new faces together.", "The slab is bare and stoichiometric. A learned potential (PET-OMat) chose its cut and starting positions, from which r²SCAN relaxed it, with its middle held. A reconstruction may have been missed.", "The remaining notes are on the crystal's structure and ground state.", "The gap in r²SCAN is typically 20 to 30% too narrow, by our tests."], "caution": "Some of these results are doubtful; see the notes after them.", "structure": {"cell": {"a": 9.017, "c": 3.934}, "sites": [["Rb", "3f", 0.3846, 0, 0], ["Mg", "3g", 0.7211, 0, 0.5], ["C", "1b", 0, 0, 0.5], ["C", "2d", "1/3", "2/3", 0.5], ["O", "3g", 0.1425, 0, 0.5], ["O", "6k", 0.2012, 0.6849, 0.5], ["F", "3f", 0.7233, 0, 0]], "relaxed_in": "r²SCAN", "starting_structure": "a measured one from the Crystallography Open Database", "slab": {"atoms": 63, "thickness_A": 23.4, "surface_cell": {"a": 3.93, "b": 9.02, "gamma": 90.0}}}, "values": {"surface_energy_J_per_m2": 0.69, "ionisation_energy_eV": 6.51, "electron_affinity_eV": 0.93, "ionisation_energy_hse06_eV": 7.43, "electron_affinity_hse06_eV": 0.65, "gap_at_face_eV": 4.27, "filled_surface_states_above_valence_top_eV": 0.83, "empty_surface_states_below_conduction_bottom_eV": 0.48, "tensile_surface_stress_averaged_over_directions_N_per_m": 0.6, "outer_atoms_move_out_from_slab_middle_A": {"O": -0.1}}, "ground_state": {"method": "r²SCAN", "program": "dft", "energy_above_hull_meV_per_atom": 0, "magnetic_order": "none"}, "notes_on_the_results": {"notes": ["The lowest of the face's empty states lies only 1.41 eV under the vacuum level, and so may reach well outside the face."]}, "run_times": {"this_property": ["The learned potential PET-OMat, first guess at the structure, which DFT may not use (21 atoms): 8 s on 4 vCPUs (AMD EPYC).", "The learned potential PET-OMat, screening and relaxations of candidate slabs, 3 runs (at most 128 atoms): from 2.6 min (1 face) to 14 min (9 faces) on 16 vCPUs (AMD EPYC), summing to 27 min.", "r²SCAN single point, 8 runs (cell with vacuum): from 20 s (63 atoms, 9 k-points) to 52 s (105 atoms, 12 k-points) on 16 vCPUs (AMD EPYC), summing to 4.4 min.", "r²SCAN single point, 6 runs: from 10 s (21 atoms, 63 k-points) to 38 s (63 atoms, 4 k-points, cell with vacuum) on 4 vCPUs (AMD EPYC), summing to 2.4 min.", "r²SCAN relaxation in a fixed cell, 6 runs (cell with vacuum): from 21 s (63 atoms, 4 k-points, 7 steps) to 73 s (105 atoms, 10 k-points, 5 steps) on 16 vCPUs (AMD EPYC), summing to 3.6 min.", "r²SCAN single point with band energies, 3 runs (cell with vacuum): from 52 s (105 atoms, 9 k-points, bands at 6 k-points) to 82 s (105 atoms, 12 k-points, bands at 21 k-points) on 16 vCPUs (AMD EPYC), summing to 3.2 min.", "r²SCAN single point with band energies, 2 runs (21 atoms, bands at 1 k-point): 8 s (20 k-points) and 11 s (54 k-points) on 4 vCPUs (AMD EPYC).", "HSE06 single point with band energies (21 atoms, 20 k-points, bands at 1 k-point): 15 s on 16 vCPUs (AMD EPYC).", "HSE06 single point, 3 runs (cell with vacuum): from 46 s to 85 s (both of those: 63 atoms, 4 k-points) on 16 vCPUs (AMD EPYC), summing to 3.4 min.", "Together these used 11 vCPU-hours.", "These runs were for 3 cuts of its faces together."]}}